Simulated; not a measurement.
{"formula": "SnGe3", "space_group": "P-4m2", "property": "dilute substitutional solute", "of": {"solute": "Sr"}, "method": {"name": "r²SCAN supercell, relaxed in a fixed cell and corrected for its strain", "program": "dft", "known_error": "In pure non-magnetic metals, plain r²SCAN missed 22 measured heats of solution by 0.13 eV on average and up to 0.5, 32 changes of volume by 0.6 Å³ and up to 3.8, with transition metals' the worst, and 18 bindings with a vacancy by 0.07 eV and up to 0.2, and all three heats at saturation were 0.3 to 0.7 eV too high; no compound was checked."}, "notes": ["One atom of Sr took the place of one of Ge or Sn in a supercell of 48 atoms that repeats every 11.1 Å, and the atoms were relaxed in the fixed cell. Each of three unlike sites was calculated.", "No site between the atoms was calculated. Each relaxation kept its starting symmetry, so a lower form with less would have been missed. Zero-point motion and the entropy of vibrations are left out.", "An element's sites are numbered in the order in which the structure lists them.", "The values leave out spin–orbit coupling.", "The remaining notes are on the crystal's structure and ground state.", "r²SCAN puts grey tin, the reference for Sn, about 0.1 eV per atom too far below white tin, the metal (against the real difference in Mehl et al., arXiv:2010.07168). So a metal's formation energy can be about 0.1 eV too high for each Sn atom, as our fit to measured intermetallics also finds, with a wide scatter. That changes its energy above the hull only where elemental Sn is a competing phase."], "caution": "Some of these results are doubtful; see the notes after them.", "values": {"replaces": "Ge", "site": ["Ge", "2g", 0, 0.5, 0.2675], "heat_of_solution_from_its_element_eV": 0.84, "chemical_potential_of_the_replaced_atom_for_that_heat_from_its_element_eV": 0.0, "heat_of_solution_at_saturation_eV": 2.65, "change_of_volume_Å3_per_solute_atom": 10.6}, "structure": {"cell": {"a": 4.17, "c": 5.929}, "sites": [["Sn", "1a", 0, 0, 0], ["Ge", "1c", 0.5, 0.5, 0.5], ["Ge", "2g", 0, 0.5, 0.2675]], "relaxed_in": "r²SCAN", "starting_structure": "an ordered model of a disordered alloy, made by putting other elements into a structure from the Materials Project or the Crystallography Open Database and relaxing it with the learned potential PET-OMat"}, "ground_state": {"method": "r²SCAN", "program": "dft", "energy_above_hull_meV_per_atom": 48, "magnetic_order": "none"}, "notes_on_the_results": {"notes": ["Its heat of solution on Ge2 is 0.84 eV, counted from fcc Sr (space group Fm-3m, ferromagnetic in r²SCAN, unlike the real metal; the moments lower it by about 8 meV per atom). That is for the growth of the host that favours the solute most, with a chemical potential, counted from the element at 0 K, of 0.00 eV for Ge, in equilibrium with elemental Sn. It would be 1.11 eV on Ge1 and 1.27 eV on Sn, in the growth that favours each. At saturation the heat on Ge2 is 2.65 eV, with chemical potentials, counted from the elements at 0 K, of −1.81 eV for Sr and 0.00 eV for Ge, in equilibrium with elemental Ge and solid SrSn₂ (structure by analogy). That heat depends on how stable solid SrSn₂ really is, for which only a predicted structure was used. The higher that is, the less dissolves. The host lies 48 meV per atom above its competing phases, which set the chemical potentials. Its own atoms' are on average that much higher, and one element's may be several times that, which would shift the heats.", "Relaxing moves the nearest atoms: 2 Ge by 0.10 to 1.63 Å outwards; 2 Sn by 0.30 Å inwards on average. By the cell's stress and the host's bulk modulus, each atom of Sr would swell the crystal by 10.6 Å³, or 41% of a mean atom's volume. For the fixed cell's strain, 0.01 eV has been taken off its energy there. No moment was put on the solute.", "Only the neutral solute was calculated. The host's bands only touch or overlap slightly, so the real crystal may have a gap, and a charged solute may then cost less.", "The remaining notes are on the crystal's structure and ground state.", "The ground state's bands, in r²SCAN, touch or overlap only slightly, and that functional can close a real gap."]}, "run_times": {"this_property": ["Choice of a supercell: 2 s on 16 vCPUs (AMD EPYC).", "r²SCAN single point (4 atoms, 1,680 k-points): 70 s on 4 vCPUs (AMD EPYC).", "r²SCAN single point, 5 runs: from 23 s (4 atoms, 1,680 k-points) to 19 min (48 atoms, 140 k-points) on 16 vCPUs, summing to 31 min.", "r²SCAN relaxation in a fixed cell, 6 runs (48 atoms, 12 k-points): from 36 s (4 steps) to 7.1 min (15 steps) on 16 vCPUs, summing to 14 min.", "Together these used 12 vCPU-hours.", "Its runs, timed or not, include those on the perfect crystal, but not any shared ones behind its elements' energies and its competing phases."]}}